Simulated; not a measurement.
{"formula": "IrBr3", "space_group": "C2/m", "property": "refractive index and optical absorption", "method": {"name": "r²SCAN+rVV10 by independent particles, moved to HSE06's gap, without excitons, local fields, phonons or spin–orbit coupling", "program": "dft", "known_error": "In our tests on 54 crystals with direct gaps over 1.2 eV, it missed the refractive index measured below the gap by 3% on average, while Abbe numbers were about a quarter too high, and absorption near the edge was often only half the measured."}, "notes": ["Local fields would lower the index and the absorption most for light polarised perpendicular to its layers. In our tests on four layered semiconductors, that index less the one within the layers was 0.2 to 0.6 too high, so a large birefringence may be half the real one, and a small one many times too small or of the wrong sign. If p, d or f levels of Ir form a band edge, spin–orbit coupling mixes them, which can brighten a weak or forbidden transition, though not one that parity forbids.", "If this gap lies between the filled and the empty d levels of Ir, excitations within that shell can absorb light far below it.", "The onsets share the error of HSE06's gap. In our tests on nine compounds of Pd, Pt or Ir without moments, none an oxide, fluoride or chloride, HSE06 missed the measured gap by 0.3 eV on average, either way.", "Coordinates of k are in the reciprocal axes of the conventional cell.", "The remaining notes are on the crystal's structure and ground state.", "In our tests on compounds of Rh, Ir, Pd, Pt or Au with oxygen or a halogen, the gap in r²SCAN+rVV10 was typically 30 to 50% narrower than HSE06's, which may itself be too wide."], "caution": "Some of these results are doubtful; see the notes after them.", "values": {"refractive_index_at_long_wavelengths": 2.37, "electronic_permittivity": 5.61, "refractive_index_at_589_nm": 2.52, "refractive_index_at_589_nm_by_polarisation": {"nearly perpendicular to the ab plane": 2.37, "at 3° from a": 2.59, "along b": 2.6}, "birefringence_at_long_wavelengths": 0.178, "birefringence_at_589_nm": 0.222, "abbe_number": 9.8, "onset_of_direct_absorption_at_1_per_μm_eV": 2.95, "onset_above_band_gap_eV": 0.2, "onset_of_direct_absorption_at_10_per_μm_eV": 3.12, "direct_absorption_at_589_nm_per_μm": 0, "efficiency_of_an_ideal_solar_cell_0.5_μm_thick_by_direct_absorption_percent": 4.9}, "structure": {"cell": {"a": 6.35, "b": 11.003, "c": 6.318, "beta": 108.43}, "sites": [["Ir", "4g", 0, 0.1666, 0], ["Br", "4i", 0.2229, 0, 0.2334], ["Br", "8j", 0.2473, 0.3252, 0.2315]], "relaxed_in": "r²SCAN+rVV10", "starting_structure": "a calculated one from the Materials Project"}, "ground_state": {"method": "r²SCAN+rVV10", "program": "dft", "energy_above_hull_meV_per_atom": 0, "magnetic_order": "none"}, "notes_on_the_results": {"notes": ["Every transition is moved up by 1.01 eV, which makes the least direct gap 2.84 eV, as in HSE06. The band gap in HSE06 is 2.76 eV, and without phonons nothing is absorbed between the two.", "The transition across r²SCAN+rVV10's least direct gap, at the zone-boundary point k = (0, 1, 0), is forbidden or nearly so: its Kane energy 2|p|²/m is under 0.01 eV. The first transition at that point whose mean Kane energy is 1 eV or more lies 1.67 eV higher.", "The polarisations' onsets lie close together: their spread, from where one reaches 1 per μm to where all do, is 0.08 eV.", "Up to 10 eV, the mean ε₂, smoothed, has peaks of 4.5 at 3.8 eV, 8.9 at 5.3 eV, 4.5 at 8.4 eV and 4.4 at 9.3 eV.", "Sunlight (AM1.5G) offers 3.5 mA/cm² above the band gap of 2.76 eV, of which a film 500 nm thick on a mirror, with no reflection at its front, absorbs 2.2 by direct transitions. With only the radiative loss of a perfect absorber with that gap, a film's efficiency would be 4.9%.", "Spin–orbit coupling, which is left out, narrows the least direct gap by 0.06 eV, and may move the onsets by as much."]}, "run_times": {"this_property": ["HSE06 single point with band energies (8 atoms, 45 k-points, bands at 10 k-points): 17 s on 16 vCPUs (AMD EPYC).", "r²SCAN+rVV10 single point with independent-particle optics, 2 runs (8 atoms, 100 k-points): 29 s (1 k-point for the optics, 25 empty bands) and 5.6 min (49 empty bands) on 4 vCPUs (AMD EPYC).", "Together these used 29 vCPU-minutes."]}}